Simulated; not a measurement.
{"formula": "TlPbFeBr5", "space_group": "C2/c", "property": "orbital make-up of the electronic states", "method": {"name": "r²SCAN+U+rVV10 (U = 2.5 eV on Fe), with Löwdin's projections of the states", "program": "our DFT code", "known_error": "In our tests on eleven compounds of Cr to Ni, VASP's U, which acts on other orbitals than our DFT code's, gave the d states 1 to 9 points more of the valence edge, in one made the lowest empty state another band's, and moved the d states' centre up by up to 0.4 eV and the anion's p down by up to 0.6 in the five where those were compared, while another choice of orbitals often changes a share by 10 to 60% of itself."}, "notes": ["Our DFT code projects the states on free atoms' orbitals, made orthogonal by Löwdin's method, and our own script averages over energy, so counts and shares are approximate.", "A shell's centre is the mean energy of the middle 80% of its filled states, over all its element's atoms, and its marks are the means around their 10% and 90% points. Its count includes its share of the bonds, so a formally empty shell has one too.", "Energies are from the valence-band top, and states are counted down to −12 eV, or −17 for Tl 6s, Tl 6p, Pb 6s, Pb 6p and Br 4p. A shell may have gaps between its marks, so its centre is a mean and needn't be a level. Weight in a distant band can pull a mark far out, and the centre too.", "The U lowers the filled states of the shell that it acts on and raises the empty ones, so these figures depend on its size.", "The shares of the highest filled and the lowest empty state are means over any states that are degenerate with them. Those within 0.3 eV can differ, since a flatter band nearby can outweigh that state.", "The rest of the states lies in shells that aren't named, such as most elements' outer s, or in no orbital, as between the atoms. Most metals' empty p shells aren't projected on, so their neighbours' counts and shares take in part of that weight.", "These states are calculated without spin–orbit coupling, which would split Br 4p, Pb 6p and Tl 6p.", "The remaining notes are on the crystal's structure and ground state.", "In our tests on five chlorides and bromides, the gap in r²SCAN with a U was up to 1.5 eV too narrow.", "With spin–orbit coupling a gap in r²SCAN+U+rVV10 is usually too narrow, so it needn't be nearer the real one than the gap without.", "r²SCAN+U+rVV10 can choose the wrong magnetic order, or give one to a crystal that really has none."], "caution": "The crystal's structure or ground state is in some doubt; see the notes after the results.", "values": {"filled_shells": {"Tl 6s": {"electrons_per_atom": 2.0, "centre_eV": -3.71, "lower_mark_eV": -4.9, "upper_mark_eV": -0.7}, "Tl 6p": {"electrons_per_atom": 0.8, "centre_eV": null, "lower_mark_eV": null, "upper_mark_eV": -1.4}, "Pb 6s": {"electrons_per_atom": 2.0, "centre_eV": -6.63, "lower_mark_eV": -8.1, "upper_mark_eV": -0.8}, "Pb 6p": {"electrons_per_atom": 1.4, "centre_eV": null, "lower_mark_eV": null, "upper_mark_eV": -1.7}, "Fe 3d": {"electrons_per_atom": 6.2, "centre_eV": -3.82, "lower_mark_eV": -5.2, "upper_mark_eV": -0.6}, "Br 4p": {"electrons_per_atom": 5.5, "centre_eV": -1.99, "lower_mark_eV": -3.8, "upper_mark_eV": -0.8}}, "shares_within_0.3_eV_of_the_valence_band_top_percent": {"Fe 3d": 50, "Br 4p": 41, "Pb 6s": 5, "Tl 6s": 1, "Pb 6p": 1, "Tl 6p": 1, "the rest": 1}, "shares_within_0.3_eV_of_the_conduction_band_bottom_percent": {"Fe 3d": 83, "Br 4p": 6, "Pb 6p": 5, "Tl 6p": 2, "the rest": 4}, "shares_of_the_highest_filled_state_percent": {"Fe 3d": 52, "Br 4p": 41, "Pb 6s": 4, "Tl 6s": 1, "the rest": 1}, "shares_of_the_lowest_empty_state_percent": {"Fe 3d": 85, "Pb 6p": 7, "Br 4p": 4, "the rest": 3}}, "structure": {"cell": {"a": 9.289, "b": 12.932, "c": 10.151, "beta": 113.3}, "sites": [["Tl", "4e", 0, 0.3568, 0.25], ["Pb", "4a", 0, 0, 0], ["Fe", "4e", 0, 0.6802, 0.25], ["Br", "4e", 0, 0.1107, 0.25], ["Br", "8f", 0.1302, 0.2091, 0.6332], ["Br", "8f", 0.1662, 0.4309, 0.9515]], "relaxed_in": "r²SCAN+U+rVV10 (U = 2.5 eV on Fe)", "starting_structure": "a calculated one from the Alexandria database"}, "ground_state": {"method": "r²SCAN+U+rVV10", "program": "our DFT code", "energy_above_hull_meV_per_atom": 88, "magnetic_order": "antiferromagnetic"}, "notes_on_the_results": {"notes": ["Part of Tl 6p lies far down, among the s bands, which pull its lower mark down to −14.4 eV, and can pull its centre too, which comes out at −4.50 eV, so neither is given as a value.", "Part of Pb 6p lies far down, among the s bands, which pull its lower mark down to −14.2 eV, and can pull its centre too, which comes out at −4.07 eV, so neither is given as a value.", "The remaining notes are on the crystal's structure and ground state.", "The electrons with a U may settle in several states, and this is the lowest that a search found in this cell."]}, "run_times": {"this_property": ["Our DFT code, r²SCAN+U+rVV10 single point with density of states (16 atoms, 48 k-points, 384-point k-mesh for the density of states, spin-polarised): 5.6 min on 16 vCPUs (Intel Xeon)."]}}